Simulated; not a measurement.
{"formula": "LiTl2InCl6", "space_group": "Fm-3m", "property": "band gap under pressure", "method": {"name": "r²SCAN+rVV10, from cells of slightly less and more volume with the shape and atoms relaxed, at 0 K", "program": "dft", "known_error": "In our tests of r²SCAN on nine mostly stiff crystals without moments, the gap's dE/d ln V was on average 1.0 eV from the measured one and its dE/dP 7 meV per GPa, though a soft crystal's error per GPa can be many times that."}, "notes": ["The slopes leave out spin–orbit coupling, which can change them.", "The remaining notes are on the crystal's structure and ground state.", "Without spin–orbit coupling, the gap in r²SCAN+rVV10 of a halide of Tl or Pb is typically about 10% too narrow."], "structure": {"cell": {"a": 9.985}, "sites": [["Li", "4a", 0, 0, 0], ["Tl", "8c", 0.25, 0.25, 0.25], ["In", "4b", 0.5, 0.5, 0.5], ["Cl", "24e", 0.2496, 0, 0]], "relaxed_in": "r²SCAN+rVV10", "starting_structure": "a calculated one from the Materials Project"}, "values": {"gap_slope_with_pressure_meV_per_GPa": 61.2, "gap_slope_with_log_volume_eV": -1.95, "least_direct_gap_slope_with_log_volume_eV": -2.0, "hydrostatic_bulk_modulus_GPa": 31.8}, "ground_state": {"method": "r²SCAN+rVV10", "program": "dft", "energy_above_hull_meV_per_atom": 6, "band_gap_eV": 3.64, "band_gap_with_spin_orbit_eV": 3.63, "magnetic_order": "none"}, "notes_on_the_results": {"notes": ["With 2% less and more volume (steps of 0.02 in ln V), and the shape and atoms relaxed, the pressure changes by +0.67 and −0.60 GPa, which is a bulk modulus of 31.8 GPa.", "The r²SCAN+rVV10 gap changes by +41 meV when squeezed and by −37 meV when stretched, so dE/d ln V is −1.95 eV and dE/dP is 61.2 meV per GPa.", "The least direct gap changes by +42 meV when squeezed and by −38 meV when stretched, so its dE/d ln V is −2.00 eV and its dE/dP is 62.9 meV per GPa.", "The remaining notes are on the crystal's structure and ground state.", "Another structure of this formula, one from Alexandria in space group P2_1/c, lies 6 meV per atom below the crystal."]}, "run_times": {"this_property": ["r²SCAN+rVV10 relaxation in a fixed cell, 3 runs (10 atoms, 6×6×6 k-mesh): from 3 s (1 step) to 6 s (3 steps) on 16 vCPUs, summing to 13 s.", "r²SCAN+rVV10 single point with band energies, 3 runs (10 atoms, 4×4×4 k-mesh, bands at 8 k-points): 4 s each on 4 vCPUs (AMD EPYC), summing to 12 s.", "Together these used 4.3 vCPU-minutes."]}}